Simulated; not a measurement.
{"formula": "C22H8F8", "space_group": "P-1", "property": "point defect", "of": {"defect": "H vacancy", "site": ["H", "2i", 0.5201, 0.4409, 0.8586]}, "method": {"name": "HSE06 supercell at one k-point, with the atoms held where r²SCAN+rVV10 left them after a search in PBEsol, and corrected for its size", "program": "VASP 6.6.1, with our DFT code for the band gap and the permittivities, and pydefect 0.10.1 for the correction"}, "notes": ["The remaining notes are on the crystal's structure and ground state.", "In a crystal of molecules, the gap in r²SCAN+rVV10 was typically 35 to 45% narrower than by G₀W₀ in our tests."], "caution": "Some of these results are doubtful; see the notes after them.", "values": {"host_band_gap_eV": 3.43, "stable_charges": [0, -1], "transition_levels": [{"charges": "0/-1", "above_valence_band_eV": 3.04, "below_conduction_band_eV": 0.39}]}, "structure": {"cell": {"a": 6.261, "b": 7.009, "c": 9.538, "alpha": 75.57, "beta": 72.26, "gamma": 86.93}, "sites": [["C", "2i", 0.03, 0.365, 0.2498], ["C", "2i", 0.0318, 0.4403, 0.1023], ["C", "2i", 0.0675, 0.8798, 0.1781], ["C", "2i", 0.0941, 0.9537, 0.022], ["C", "2i", 0.1316, 0.1075, 0.714], ["C", "2i", 0.1643, 0.4886, 0.937], ["C", "2i", 0.1804, 0.6365, 0.6391], ["C", "2i", 0.2952, 0.9411, 0.907], ["C", "2i", 0.3153, 0.0182, 0.7566], ["C", "2i", 0.3719, 0.5681, 0.678], ["C", "2i", 0.3688, 0.4917, 0.8305], ["H", "2i", 0.177, 0.3075, 0.2821], ["H", "2i", 0.1927, 0.695, 0.5204], ["H", "2i", 0.5201, 0.4409, 0.8586], ["H", "2i", 0.5299, 0.5762, 0.5888], ["F", "2i", 0.1514, 0.1753, 0.5672], ["F", "2i", 0.238, 0.7967, 0.226], ["F", "2i", 0.4729, 0.8512, 0.9413], ["F", "2i", 0.4935, 0.9927, 0.3501]], "relaxed_in": "r²SCAN+rVV10", "starting_structure": "a measured one from the Crystallography Open Database"}, "ground_state": {"method": "r²SCAN+rVV10", "program": "our DFT code", "energy_above_hull_meV_per_atom": 388, "magnetic_order": "none"}, "notes_on_the_results": {"notes": ["Charges from +3 to −1 were calculated, in a supercell of 114 atoms whose images lie 9.6 Å apart. There, at one mean-value k-point, away from Γ, VASP relaxed ten defect structures with PBEsol, and then, with r²SCAN+rVV10, the best at each charge that the defect held. A relaxation stops, often at its first step in the second functional, once it is predicted to gain under 4 meV more in the first or 8 meV in the second, and that gain is counted. One that runs out of steps may have up to 50 meV left. The size correction (after Kumagai and Oba) uses a static permittivity of 2.3 to 3.8 by axis. Of three sites it is on the one that is lowest at a charge of +1, by 0.00 and 0.03 eV in PBEsol. Its other charges were started only there, and on another site its levels may differ. Of the four sites that H has, only three were calculated.", "VASP then ran HSE06 on two of the defect's structures and on the perfect cell, with the atoms held. Those are the states that were stable in r²SCAN or might become so, and the hybrid hasn't tested any other charge. The valence-band top is the perfect cell's highest level, moved by r²SCAN's step from its k-point to the true top, and the gap of 3.4 eV is HSE06's by our DFT code.", "As the Fermi level rises through the gap, the defect's charge goes from 0 to −1. (0/−1) lies 3.04 eV above the valence-band top and 0.39 eV below the conduction-band bottom. No positive state was found to be stable in the gap.", "Counting from the valence-band top, the study from r²SCAN+rVV10's energies, in the same gap, has (0/−1) at 2.98 eV.", "At a charge of 0, with one unpaired electron and 71% of the atoms' spin on one C, its nearest C (at first 1.08 Å away) moves about 0.05 Å outwards. At a charge of −1, its nearest C (at first 1.08 Å away) moves about 0.1 Å inwards.", "HSE06 often makes so wide a gap too narrow, by a few tenths of an eV or, in the widest, by over 2 eV, so levels may lie further from one edge or both than is given, and one just inside the true gap may be missed.", "The remaining notes are on the crystal's structure and ground state.", "Its volume ends 6% smaller than in the measured structure from which it began. The calculation leaves out thermal and zero-point expansion."], "on_the_method": {"known_error": "This sort of defect wasn't checked systematically, but donors' levels deeper than 0.1 eV were 0.3 eV from measured ones on average, and anion vacancies' 0.5 eV."}}, "run_times": {"this_property": ["Our DFT code, r²SCAN single point, 2 runs (38 atoms): 5 s (30 k-points) and 18 s (120 k-points) on 16 vCPUs (AMD EPYC).", "Our DFT code, r²SCAN single point with band energies, 3 runs (38 atoms): from 11 s (48 k-points, bands at 4 k-points) to 20 s (30 k-points, bands at 106 k-points) on 16 vCPUs, summing to 44 s.", "Our DFT code, HSE06 single point with band energies (38 atoms, 30 k-points, bands at 3 k-points): 4.3 min on 16 vCPUs (Intel Xeon).", "Our DFT code, r²SCAN DFPT Γ-point phonons, permittivity and Born charges with their ground state (38 atoms, 48 k-points, further k-points of its own for the field's response): 2.9 min on 16 vCPUs (Intel Xeon).", "pydefect, finite-size charge corrections, 10 runs: 2 to 5 s each on 4 vCPUs, summing to 27 s.", "Its runs, timed or not, include those on the perfect crystal, and the semilocal search for the defect's structures."]}}